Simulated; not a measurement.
{"formula": "La5RhAu2N", "space_group": "Cmc2_1", "property": "orbital make-up of the electronic states", "method": {"name": "r²SCAN, with Löwdin's projections of the states", "program": "our DFT code", "known_error": "In our tests on 61 crystals, our DFT code and VASP agreed within 0.05 eV on a centre and 1 point on a share nine times in ten, but another choice of orbitals often changes a share by 10 to 60% of itself, and typically moves a centre by 0.1 eV, or by 0.3 for an early metal's d and 0.7 for a metal's p."}, "notes": ["Our DFT code projects the states on free atoms' orbitals, made orthogonal by Löwdin's method, and our own script averages over energy, so counts and shares are approximate.", "A shell's centre is the mean energy of the middle 80% of its filled states, over all its element's atoms, and its marks are the means around their 10% and 90% points. Its count includes its share of the bonds, so a formally empty shell has one too.", "What a shell has below the lowest energy that is counted, as in the 2s bands of N, O and F, is left out, so its count can be short.", "Energies are from the Fermi level, and states are counted down to −12 eV. A shell may have gaps between its marks, so its centre is a mean and needn't be a level. Weight in a distant band can pull a mark far out, and the centre too.", "Densities of states are of both spins, and are converged to about 5%, except beside narrow peaks and in dips. Those at the Fermi level are averaged over about 0.1 eV, so beside a steep edge they take in its tail.", "The rest of the states lies in shells that aren't named, such as most elements' outer s, or in no orbital, as between the atoms. Most metals' empty p shells aren't projected on, so their neighbours' counts and shares take in part of that weight.", "The d shell of La is wide enough to take in part of the neighbours' states, so its weight in the filled states and at the Fermi level can be too high.", "The f shell of La is empty in the free atom, so its count is mixed in from other states, and its weight in the filled states and at the Fermi level depends much on the projection.", "These states are calculated without spin–orbit coupling, which would split Au 5d."], "values": {"filled_shells": {"La 5d": {"electrons_per_atom": 2.0, "centre_eV": -2.18, "lower_mark_eV": -4.7, "upper_mark_eV": -0.2}, "La 4f": {"electrons_per_atom": 0.2, "centre_eV": -2.31, "lower_mark_eV": -4.4, "upper_mark_eV": -0.2}, "Rh 4d": {"electrons_per_atom": 8.3, "centre_eV": -2.87, "lower_mark_eV": -3.3, "upper_mark_eV": -2.5}, "Au 5d": {"electrons_per_atom": 9.5, "centre_eV": -4.88, "lower_mark_eV": -5.1, "upper_mark_eV": -4.6}, "N 2p": {"electrons_per_atom": 3.8, "centre_eV": -3.2, "lower_mark_eV": -3.8, "upper_mark_eV": -2.4}}, "states_at_the_fermi_level_per_eV_per_atom": 0.61, "mean_states_per_eV_per_atom_in_ranges_from_the_fermi_level": {"−1.5 to 0 eV": 0.51, "−0.3 to 0 eV": 0.7, "0 to 0.3 eV": 0.72, "0 to 1.5 eV": 1.11}, "shares_at_the_fermi_level_percent": {"La 5d": 66, "La 4f": 7, "Rh 4d": 2, "Au 5d": 2, "N 2p": 1, "the rest": 22}, "states_at_the_fermi_level_per_eV_per_atom_of_its_element": {"La 5d": 0.73, "La 4f": 0.076, "Rh 4d": 0.13, "Au 5d": 0.044, "N 2p": 0.077}}, "structure": {"cell": {"a": 4.139, "b": 18.082, "c": 13.413}, "sites": [["La", "4a", 0, 0.0036, 0], ["La", "4a", 0, 0.1442, 0.2297], ["La", "4a", 0, 0.183, 0.6074], ["La", "4a", 0, 0.2178, 0.9014], ["La", "4a", 0, 0.4588, 0.237], ["Rh", "4a", 0, 0.2936, 0.2555], ["Au", "4a", 0, 0.3674, 0.548], ["Au", "4a", 0, 0.3917, 0.9063], ["N", "4a", 0, 0.0507, 0.6522]], "relaxed_in": "r²SCAN", "starting_structure": "a calculated one from the Alexandria database"}, "ground_state": {"method": "r²SCAN", "program": "our DFT code", "energy_above_hull_meV_per_atom": 25, "magnetic_order": "none"}, "notes_on_the_results": {"notes": ["Within 1.5 eV of the Fermi level the density of states, per eV and atom and averaged over about 0.1 eV, is highest (1.48) at the upper end of that range. Within 1.5 eV of the Fermi level it is lowest (0.15) at the lower end of that range."]}, "run_times": {"this_property": ["Our DFT code, r²SCAN single point with density of states (18 atoms, 243 k-points, 1,280-point k-mesh for the density of states): 4.2 min on 16 vCPUs (AMD EPYC)."]}}